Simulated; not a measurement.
{"formula": "Pb2MnSbO8", "space_group": "C2/m", "property": "plasma frequency and Fermi velocity", "method": {"name": "r²SCAN", "program": "The DFT code and BoltzTraP2 26.3.1", "known_error": "In our tests on 28 metals, its plasma frequencies missed the measured ones by 13% in the median and were mostly too high, most of all in the magnets Fe and FeSn, at 1.7 and 2.6 times the measured."}, "notes": ["BoltzTraP2 interpolated the bands from 530 irreducible k-points. The sums over the Fermi surface are at 300 K, without spin–orbit coupling. The plasma frequency is Drude's, unscreened. All electrons are taken to have one mean free path λ, which isn't calculated. Correlations that make electrons heavier are left out.", "These are the figures of the magnetic order that is given, and can change much with that order.", "The remaining notes are on the crystal's structure and ground state.", "Without a U, r²SCAN can turn an insulating oxide or halide with moments into a metal.", "r²SCAN can give a metal moments that are too large, or that the real one lacks, and can choose the wrong order."], "caution": "The crystal's structure or ground state is in some doubt; see the notes after the results.", "structure": {"cell": {"a": 6.841, "b": 6.711, "c": 6.539, "beta": 92.5}, "sites": [["Pb", "4i", 0.4937, 0, 0.245], ["Mn", "2a", 0, 0, 0], ["Sb", "2c", 0, 0, 0.5], ["O", "4g", 0, 0.287, 0], ["O", "4h", 0, 0.2947, 0.5], ["O", "4i", 0.1727, 0, 0.2523], ["O", "4i", 0.1909, 0, 0.7342]], "relaxed_in": "r²SCAN", "starting_structure": "a calculated one from the Alexandria database"}, "values": {"plasma_frequency_eV": 1.05, "rms_fermi_velocity_1e5_m_per_s": 2.48, "resistivity_times_mean_free_path_1e-16_ohm_m2": 159, "lowest_plasma_frequency_eV": 0.97, "highest_plasma_frequency_eV": 1.14, "resistivity_times_mean_free_path_along_best_axis_1e-16_ohm_m2": 109, "resistivity_times_mean_free_path_along_worst_axis_1e-16_ohm_m2": 275}, "ground_state": {"method": "r²SCAN", "program": "dft", "energy_above_hull_meV_per_atom": 112, "magnetic_order": "antiferromagnetic", "kind_of_order_is_decided_in_this_method": false}, "notes_on_the_results": {"notes": ["The plasma frequency is 1.14 eV at 19° from [10−1], 1.03 along b and 0.97 at 16° from [101], with a root mean square of 1.05. On their own k-mesh, these sums have 0.086 states per eV and atom at the Fermi level.", "The resistivity times λ is 109 × 10⁻¹⁶ Ω m² at 7° from c, 164 along b and 275 at 7° from the normal to the bc plane, with a harmonic mean of 159.", "The remaining notes are on the crystal's structure and ground state.", "The magnetic order is undecided, since the lowest states are too close to rank with confidence.", "The ground state's Fermi level lies about 0.7 eV above a gap of about 0.6 eV, with 2 electrons between them for every 24 atoms."]}, "run_times": {"this_property": ["r²SCAN single point with band energies, 5 runs (24 atoms, 320 k-points, spin-polarised): from 74 s (bands at 78 k-points) to 3.0 min (bands at 530 k-points) on 16 vCPUs (Intel Xeon), summing to 9.7 min.", "BoltzTraP2, band interpolation and Boltzmann transport, 3 runs (24 atoms, 6 bands): from 3 s (78 irreducible k-points) to 4 s (530 irreducible k-points) on 4 vCPUs (AMD EPYC), summing to 10 s.", "Together these used 2.6 vCPU-hours."]}}